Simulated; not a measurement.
{"formula": "ZrCuAs2", "space_group": "P4/nmm", "property": "orbital make-up of the electronic states", "method": {"name": "r²SCAN, with Löwdin's projections of the states", "program": "our DFT code", "known_error": "In our tests on 61 crystals, our DFT code and VASP agreed within 0.05 eV on a centre and 1 point on a share nine times in ten, but another choice of orbitals often changes a share by 10 to 60% of itself, and typically moves a centre by 0.1 eV, or by 0.3 for an early metal's d and 0.7 for a metal's p."}, "notes": ["Our DFT code projects the states on free atoms' orbitals, made orthogonal by Löwdin's method, and our own script averages over energy, so counts and shares are approximate.", "A shell's centre is the mean energy of the middle 80% of its filled states, over all its element's atoms, and its marks are the means around their 10% and 90% points. Its count includes its share of the bonds, so a formally empty shell has one too.", "Energies are from the Fermi level, and states are counted down to −12 eV, or −17 for Zr 4d, As 4s and As 4p. A shell may have gaps between its marks, so its centre is a mean and needn't be a level. Weight in a distant band can pull a mark far out, and the centre too.", "Densities of states are of both spins, and are converged to about 5%, except beside narrow peaks and in dips. Those at the Fermi level are averaged over about 0.1 eV, so beside a steep edge they take in its tail.", "The rest of the states lies in shells that aren't named, such as most elements' outer s, or in no orbital, as between the atoms. Most metals' empty p shells aren't projected on, so their neighbours' counts and shares take in part of that weight."], "values": {"filled_shells": {"Zr 4d": {"electrons_per_atom": 3.1, "centre_eV": -3.5, "lower_mark_eV": -9.0, "upper_mark_eV": -0.7}, "Cu 3d": {"electrons_per_atom": 9.7, "centre_eV": -3.8, "lower_mark_eV": -5.1, "upper_mark_eV": -2.5}, "As 4s": {"electrons_per_atom": 1.6, "centre_eV": -12.07, "lower_mark_eV": -14.1, "upper_mark_eV": -6.4}, "As 4p": {"electrons_per_atom": 3.7, "centre_eV": -4.5, "lower_mark_eV": -7.7, "upper_mark_eV": -1.7}}, "states_at_the_fermi_level_per_eV_per_atom": 0.44, "mean_states_per_eV_per_atom_in_ranges_from_the_fermi_level": {"−1.5 to 0 eV": 0.23, "−0.3 to 0 eV": 0.31, "0 to 0.3 eV": 0.33, "0 to 1.5 eV": 0.52}, "shares_at_the_fermi_level_percent": {"Zr 4d": 62, "As 4p": 19, "Cu 3d": 5, "As 4s": 4, "the rest": 10}, "states_at_the_fermi_level_per_eV_per_atom_of_its_element": {"Zr 4d": 1.09, "Cu 3d": 0.08, "As 4s": 0.037, "As 4p": 0.17}}, "structure": {"origin_choice": 2, "cell": {"a": 3.775, "c": 9.51}, "sites": [["Zr", "2c", 0.25, 0.25, 0.2779], ["Cu", "2a", 0.75, 0.25, 0], ["As", "2b", 0.75, 0.25, 0.5], ["As", "2c", 0.25, 0.25, 0.8258]], "relaxed_in": "r²SCAN", "starting_structure": "a calculated one from the Alexandria database"}, "ground_state": {"method": "r²SCAN", "program": "our DFT code", "energy_above_hull_meV_per_atom": 44, "magnetic_order": "none"}, "notes_on_the_results": {"notes": ["Within 1.5 eV of the Fermi level the density of states, per eV and atom and averaged over about 0.1 eV, is highest (0.96) at the upper end of that range. Within 1.5 eV of the Fermi level it is lowest (0.16) at −0.70 eV."]}, "run_times": {"this_property": ["Our DFT code, r²SCAN single point with density of states (8 atoms, 400 k-points, 2,023-point k-mesh for the density of states): 10 s on 16 vCPUs (AMD EPYC)."]}}